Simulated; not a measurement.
{"formula": "LiBa2AlSi2", "space_group": "Ibam", "property": "relaxed structure and formation energy", "method": {"name": "r²SCAN", "program": "dft", "known_error": "On alloys and other crystals with few anions or none in our tests, it missed measured formation enthalpies by 0.05 eV per atom and volumes by 1.5% on average. Its competing phases and elements may have used any of our builds. Put on one zero, their energies agreed within 0.13 meV per atom in nine of ten, but about one magnetic run in fifty ended in another state."}, "notes": ["A learned potential took the relaxation's first steps, and DFT finished it. No distortion of lower symmetry was looked for, except any that an order of spins or orbitals brings, so the crystal may be unstable against one.", "The hull is built from a list of measured and predicted phases of these elements, in the same method. Most of those were relaxed by a learned potential and then loosely by DFT, which in a few left the potential's cell as it was.", "The states at the Fermi level are averaged over about 0.1 eV.", "Our list of phases has no other structure of this formula, so none was compared."], "values": {"formation_energy_eV_per_atom": -0.478, "energy_above_hull_meV_per_atom": 0, "cohesive_energy_eV_per_atom": 3.57, "band_gap_eV": 0.0, "states_at_fermi_level_per_eV_per_atom": 0.08, "unenhanced_sommerfeld_coefficient_mJ_per_K2_per_mol_of_atoms": 0.18, "density_g_per_cm3": 3.79, "volume_Å3_per_atom": 26.6, "magnetic_order": "none", "dimensions_of_bonding": 3, "is_polar": false, "nearest_neighbours_Å": {"Al–Si": 2.62, "Li–Si": 2.78, "Li–Ba": 3.33}, "neighbours": {"Li": "4 Si at 2.78 Å, 2 Li at 3.22 Å, 2 Al at 3.26 Å and 4 Ba at 3.33 Å", "Ba": "2 Li at 3.33 Å, 6 Si at 3.35 to 3.89 Å, 2 Al at 3.40 Å and 4 Ba (2 at 4.20 and 2 at 4.22 Å)", "Al": "4 Si at 2.62 Å, 2 Al at 3.22 Å, 2 Li at 3.26 Å and 4 Ba at 3.40 Å", "Si": "2 Al at 2.62 Å, 2 Li at 2.78 Å and 5 Ba at 3.35 to 3.72 Å [1 more Ba at 3.89 Å]"}, "lowest_mixture_of_other_formulas": [{"formula": "Ba3Al2Si2", "space_group": "Immm", "share_of_atoms": 0.555, "formation_energy_eV_per_atom": -0.46, "structure_is_from": "the Materials Project"}, {"formula": "LiBa2Si3", "space_group": "Fddd", "share_of_atoms": 0.279, "formation_energy_eV_per_atom": -0.52, "structure_is_from": "the Materials Project"}, {"formula": "Li14AlSi4", "space_group": "I-42d", "share_of_atoms": 0.156, "formation_energy_eV_per_atom": -0.266, "structure_is_by_analogy": true}, {"formula": "Li2BaSi", "space_group": "Pmmn", "share_of_atoms": 0.011, "formation_energy_eV_per_atom": -0.34, "structure_is_from": "the Materials Project"}], "energy_above_that_mixture_meV_per_atom": -32}, "structure": {"cell": {"a": 6.514, "b": 15.207, "c": 6.445}, "sites": [["Li", "4a", 0, 0, 0.25], ["Ba", "8j", 0.2391, 0.1616, 0], ["Al", "4b", 0.5, 0, 0.25], ["Si", "8j", 0.2288, 0.4062, 0]], "relaxed_in": "r²SCAN", "before_relaxation": {"source": "a calculated one from the Alexandria database", "space_group": "Ibam", "cell": {"a": 6.512, "b": 15.274, "c": 6.459}, "sites": [["Li", "4a", 0, 0, 0.25], ["Ba", "8j", 0.2401, 0.1613, 0], ["Al", "4b", 0.5, 0, 0.25], ["Si", "8j", 0.2313, 0.4063, 0]]}}, "notes_on_the_results": {"notes": ["The formation energy is relative to bcc Li, bcc Ba, fcc Al and diamond Si.", "The relaxed crystal is itself among the listed phases, one from Alexandria.", "No moments survive from a start with parallel spins.", "It has no gap, as the valence and conduction bands overlap, by at least 0.31 eV."]}, "run_times": {"relaxation_and_ground_state": ["The learned potential PET-MAD, first guess at the structure, which DFT may not use (12 atoms): 12 s on 4 vCPUs (AMD EPYC).", "r²SCAN single point, 3 runs (12 atoms): from 11 s (120 k-points, light settings) to 22 s (120 k-points, spin-polarised, light settings) on 4 vCPUs (Intel Xeon), summing to 51 s.", "r²SCAN single point (12 atoms, 288 k-points): 15 s on 16 vCPUs (Intel Xeon).", "r²SCAN relaxation (12 atoms, 120 k-points, 5 steps): 10 s on 16 vCPUs (Intel Xeon).", "r²SCAN single point with band energies, 2 runs (12 atoms, 147 k-points): 17 s (bands at 115 k-points) and 30 s (bands at 409 k-points) on 16 vCPUs (Intel Xeon).", "r²SCAN single point with band energies, 2 runs (12 atoms, 147 k-points): 24 s (bands at 21 k-points) and 28 s (bands at 26 k-points) on 4 vCPUs (Intel Xeon).", "Together these used 27 vCPU-minutes."]}}